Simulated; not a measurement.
{"formula": "Pd4Cu3Sn", "space_group": "P4/mmm", "property": "Bader charges", "method": {"name": "r²SCAN, with Bader's analysis of the density", "program": "our DFT code", "known_error": "In our tests on over 100 crystals, our DFT code's and VASP's mean charges of an element differed by 0.01 e in the median, and by about 0.3 e at most, in perchlorates, where our DFT code's match a calculation with all the electrons."}, "notes": ["A Bader charge is not an oxidation state: in a salt it's usually smaller, and in an alloy it also counts how the atoms share the space.", "Our own script averages the atoms' charges, and gives any maximum of the density on a bond between two like atoms of a non-metal or metalloid to those atoms.", "Electrons between the atoms, as in an electride, count as an atom's unless the density has a maximum there.", "The values leave out spin–orbit coupling."], "structure": {"cell": {"a": 4.404, "c": 5.882}, "sites": [["Pd", "4i", 0, 0.5, 0.242], ["Cu", "1a", 0, 0, 0], ["Cu", "1b", 0, 0, 0.5], ["Cu", "1c", 0.5, 0.5, 0], ["Sn", "1d", 0.5, 0.5, 0.5]], "relaxed_in": "r²SCAN", "starting_structure": "a calculated one from the Alexandria database"}, "values": {"mean_charges_e": {"Pd": -0.37, "Cu": 0.22, "Sn": 0.83}, "mean_basin_volumes_Å3": {"Pd": 16.2, "Cu": 11.4, "Sn": 14.8}}, "ground_state": {"method": "r²SCAN", "program": "our DFT code", "energy_above_hull_meV_per_atom": 15, "magnetic_order": "none"}, "notes_on_the_results": {"notes": ["The remaining notes are on the crystal's structure and ground state.", "The crystal's relaxation began in space group Pmma with 16 atoms in the primitive cell, and ended within 0.03 Å of the higher symmetry of space group P4/mmm."]}, "run_times": {"this_property": ["Our DFT code, r²SCAN single point with Bader charges (8 atoms, 768 k-points): 22 s on 4 vCPUs (AMD EPYC)."]}}